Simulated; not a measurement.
{"fragment": "CN", "formula": "CN", "covered_by": "O*, 10 in the cell, or 10.7 a nm²", "face": "NiAl(110)", "about": "Part of a network of reactions for the thermal atomic layer deposition of NiAl on itself. The slab was cut from the crystal at rev-vdW-DF2's lattice (a = 2.881 Å), and is 6.2 Å thick, with its lowest 50% of atoms held and Al and Ni outermost. In rev-vdW-DF2 it had the lowest surface energy of 8 endings of 5 low-index faces that aren't polar, each in its smallest cell, at chemical potentials midway between those of the film's equilibria with its two neighbouring solids. In rev-vdW-DF2's tests of this slab with Cl, CO and an adatom, a finer k-mesh than the energies' moved an energy of adsorption by up to 0.02 eV (1.2%), a wider cell (where the site was the same) by 0.01 eV (1.1%), and more held layers by 0.04 eV (2.9%), where the percentages are of those energies' mean size.", "method": "Plane-wave PAW DFT in our DFT code. rev-vdW-DF2 made the structures and vibrations, from starts that learned potentials proposed, and r²SCAN+rVV10, optB88-vdW and RPBE are single points on those structures. optB88-vdW is close kin to rev-vdW-DF2, so their agreement shows little. RPBE has no dispersion, so it binds large fragments too weakly, to the slab and to each other. A star marks what is adsorbed. Energies are electronic, with no zero-point energy unless they say so. PET-MAD ran with D3 dispersion. The slab is Al32Ni32, with its lowest 32 atoms held, in a cell of 0.94 nm² by 22.5 Å, with a dipole correction. Its k-mesh is 2×2 shifted for structures and 3×3 for energies, which are extrapolated from a Gaussian smearing of 0.2 eV. Each energy had a search for lower electronic states. rev-vdW-DF2's also tested for a magnet, and the other methods have spin only where it found one. In a bond or a structure the slab's atoms are marked (s) and the layer's (l), and z is from the slab's highest atom under the layer alone. Atoms count as bonded within 1.22 times the sum of their covalent radii plus 0.1 Å, and hollows of different stacking aren't told apart. Wavenumbers are with the slab held still, so by the reduced mass the stretch of a bond to one of its atoms is too low, by up to about half where that atom is much the lighter. The layer is held still too, so the stretch of a heavy atom's bond to one of its light atoms can be several times too low. The layer's copies are spectators, and whatever the equation names is added to them. Every structure has that same count, which stay whole on the slab but are arranged anew, and its energy is taken against the layer alone, as its own search arranged it, which needn't be the lowest way. What is added can squeeze the spectators into the rest of a small cell, which can cost more than on a wide face at this coverage. Only a metal atom that is added, bare or in a complex, may bond to spectators, and not if one of its ligands is their like. Any other bond to one counts as another species, and so as another step. Whether such a layer would form, or last at a process's temperature, isn't tested here.", "the_layer_alone_in_rev-vdW-DF2": {"copies_by_their_bonds": {"O to 2 Al and 1 Ni": 8, "O to 2 Al": 2}, "it_rebuilds_the_face": "It moves atoms of the slab by up to about 1.0 Å."}, "known_errors": ["Against 9 binding energies of H, O and small molecules on Ru, Rh and Ir, derived from measurements, the mean absolute error was 0.33 eV (29% of the mean size) in rev-vdW-DF2, 0.49 (43%) in r²SCAN+rVV10, 0.33 (29%) in optB88-vdW and 0.29 (25%) in RPBE. In rev-vdW-DF2, all of them were too strong. RPBE's error is mostly that of NH₃ and two alkanes, which it binds too weakly or not at all. In rev-vdW-DF2, 7 differences between them of over 0.2 eV (0.61 on average) were 25% off, and 100% had the right sign. So rev-vdW-DF2 missed our pass mark (0.2 eV and 25%, with differences under 50% off and 85% right in sign). Trends between faces are barely tested. No measured case had a halogen, a precursor or a large ligand, or was on Mo or a compound.", "That check is of clean faces. Among spectators only two values were checked, water's binding among O on Ru and CO's barrier to burning among O on Rh (with 0.44 of a layer, against the measured 0.5), and the mean absolute error was 0.18 eV (20% of the mean size) in rev-vdW-DF2, 0.33 (37%) in r²SCAN+rVV10, 0.18 (21%) in optB88-vdW and 0.27 (30%) in RPBE. These are too few for a pass.", "A lower arrangement may exist. A fragment that is no step's reactant has seldom had such a start.", "Of 161 random states and tops on covered faces, a search twice as long from another seed found one lower by over 0.1 eV for 29 (18%), by 1.12 eV at most, and only a higher one for 25. It found one for 1 of the 2 that had none.", "In 14 random cases with no spin in the narrower cells, VASP's r²SCAN+rVV10 gave the saddles' heights over their two ends within 0.008 eV of this program's on average (1.0% of their mean size), and 0.04 eV at worst."], "search": "The learned potential PET-MAD relaxed 56 starts, and then 32 changes to the lowest. Another learned potential relaxed the lowest again. DFT relaxed 5 of the proposed structures.", "reaction": "CH4(g) + NH3(g) → CN* + 3.5 H2(g)", "its_energy_eV": {"covered": {"rev-vdW-DF2": 2.55, "r²SCAN+rVV10": 2.57, "optB88-vdW": 2.44, "RPBE": 3.22, "range": "0.78 eV, 29% of their mean size (0.13 eV without RPBE)", "signs": "agree"}, "clean": {"rev-vdW-DF2": 2.27, "r²SCAN+rVV10": 2.38, "optB88-vdW": 2.18, "RPBE": 2.97}}, "rise_from_the_clean_face_eV": {"rev-vdW-DF2": 0.27, "r²SCAN+rVV10": 0.19, "optB88-vdW": 0.25, "RPBE": 0.25, "range": "0.08 eV, 33% of their mean size (0.08 eV without RPBE)", "signs": "agree"}, "in_rev-vdW-DF2": {"bonded": "C to 2 Al and 2 Ni; N to 1 Al", "bonded_on_the_clean_face": "C to 1 Al and 2 Ni; N to 1 Al and 2 Ni", "bonds_to_the_slab_Å": {"C1–Ni(s)": [1.9, 1.97], "C1–Al(s)": [2.12, 2.42], "N2–Al(s)": [1.9]}, "own_bonds_Å": {"C1–N2": 1.23}, "bader_charge_e": -1.18, "bader_charges_e": {"C1": 0.2, "N2": -1.38}, "work_function_eV": {"the_layer_alone": 5.43, "with_it": 5.35}, "to_the_nearest_spectators_Å": ["N2–O(l) 2.99", "C1–O(l) 3.00", "N2–O(l) 3.10"], "structure_Å": "C1 0.00 0.00 0.36; N2 -0.27 0.36 1.50; Al(s) -1.47 1.52 0.59; Al(s) 1.95 -0.94 -0.71; Ni(s) -0.59 -0.93 -1.18; Ni(s) 0.69 1.12 -1.10; O(l) -2.95 0.76 0.25; O(l) 1.66 -2.48 0.08; O(l) -1.04 3.14 0.36"}, "notes_on_the_results": {"doubts": ["CN*, with the layer, moves an atom of the slab by about 1.58 Å, so it doesn't simply lie on the face as that was cut."]}, "run_times": ["a search for a fragment's layers with the learned potential PET-MAD (80 atoms): 1,300 s on 16 vCPUs (AMD EPYC).", "anneals by molecular dynamics, and relaxations with a learned potential, and not DFT (74 atoms): 142 s on one shared H100.", "relaxations with a learned potential, and not DFT, 2 runs (74 to 76 atoms): 2 s each on one shared H100.", "rev-vdW-DF2 relaxation of a slab in our DFT code, 10 runs (74 to 76 atoms): 39 to 145 s each on 16 vCPUs (AMD EPYC, Intel Xeon).", "rev-vdW-DF2 single point on a slab in our DFT code, with a search for lower electronic states, 4 runs (74 to 76 atoms): 23 to 478 s each on 16 vCPUs (AMD EPYC, Intel Xeon).", "a search for a fragment's poses with the learned potential PET-MAD (66 atoms): 127 s on 16 vCPUs (AMD EPYC).", "a search for a fragment's poses among spectators with the learned potential PET-MAD (76 atoms): 194 s on 16 vCPUs (AMD EPYC).", "r²SCAN+rVV10 single point on a slab in our DFT code, with a search for lower electronic states, 2 runs (74 to 76 atoms): 91 to 286 s each on 16 vCPUs (AMD EPYC, Intel Xeon).", "optB88-vdW single point on a slab in our DFT code, with a search for lower electronic states, 2 runs (74 to 76 atoms): 22 to 37 s each on 16 vCPUs (AMD EPYC).", "RPBE single point on a slab in our DFT code, with a search for lower electronic states, 2 runs (74 to 76 atoms): 21 s each on 16 vCPUs (AMD EPYC).", "rev-vdW-DF2 force constants of an adsorbate by finite differences in our DFT code (76 atoms): 201 s on 16 vCPUs (Intel Xeon)."]}